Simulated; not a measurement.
{"material": "Ni on Ga₂AsSb(001)", "family": "semiconductors under one contact", "design": {"semiconductor": "Ga2AsSb", "face": "(001)", "contact": "Ni"}, "name": "Ni on Ga₂AsSb(001)", "semiconductor": "Ga2AsSb", "semiconductor_face": "(001)", "contact": "Ni", "contact_structure": "fcc", "contact_space_group": "Fm-3m", "spin": "collinear, started from parallel moments", "terminating_element": null, "segregated_element": null, "method": "Periodic cells of alternating semiconductor and contact, each with two interfaces and its own orientation of the contact, which takes the strain. The learned potential PET-MAD chose each cell's endings and arrangement. Our DFT code then relaxed all but the semiconductor's middle in r²SCAN (PAW, 480 eV). A barrier joins r²SCAN's Fermi level to the bulk's HSE06 band edges through the electrostatic potential in that middle, with spin–orbit coupling in the valence edge. It and the interface energy are means of the cell's two interfaces. The interface energy is against the bulk semiconductor and the strained contact, whose strain energy is r²SCAN's, at the chemical potentials given, which are in the middle of any range that is left free, and against the pure element for any added atoms. What any stress in that crystal adds to their difference is taken out. The comparison with measurements doesn't test that strain energy. The interface energy with no reservoir has each cell at the potentials that favour it least, of those that the two crystals allow with the difference between the two mixed elements held as given. A relaxation has settled once its forces are under 0.12 eV/Å and the next step promises under 0.03 eV, or once they are under 0.35 eV/Å and two steps have gained under 0.03 eV.", "check_against_measurements": {"summary": "The calculated electron barriers were compared with 84 published values, for cleanly laid metals and a few silicides on 16 semiconductors, and their difference between two semiconductors under one contact was 0.42 eV off (root mean square), or 0.38 eV without two partly finished cases. Diamond, SiC, GaN and ZnO were then set aside, as their barriers had been 0.6 to 1.2 eV off in separate checks of changing the contact, and on the other eleven it was 0.30 eV off, against 0.58 eV for predicting none, with barriers that were 0.16 eV too low on average, and nearly 0.4 eV on ZnS, ZnTe and CdTe. The difference between two contacts on one III–V crystal was worse than predicting none, and so was that between two nitrides or other such compounds on Si or Ge. On Ge, counting a later comparison, six of the seven contacts that were calculated under 0.35 eV measure 0.49 to 0.60. The ordered alloys, InAs, GaSb, AlSb, AlP, BP, BAs, BeTe, CdSe, the polar faces of CdS, compound contacts on any of these but Si and Ge, hole barriers, interface energies and the effect of changing the face are unchecked.", "properties": {"electron barrier": {"bar": "missed, with an error in a change of 0.42 eV, against a bar of 0.40 and 1.50 for predicting no change, once two partly finished cases are counted", "least_change_taken_as_resolved": "0.45 eV"}}, "failed": {"a barrier's change between two contacts on one III–V crystal": "an error in a change of 0.22 eV, against a bar of 0.40 and 0.17 for predicting no change", "a barrier's change between two nitrides or other such compounds on Si or Ge": "an error in a change of 0.36 eV, against a bar of 0.40 and 0.26 for predicting no change"}}, "notes": ["arsenic's chemical potential is against its layers as r²SCAN relaxed them, which lie much further apart than in grey arsenic", "every interface is clean and at 0 K; the search lets the outer 3 to 4 Å of each crystal mix, which for a reactive metal can take up most or all of the contact, as that may be only 11 Å thick", "the search is short and can miss the lowest arrangement, and the barriers have no image lowering or band bending", "the k-mesh is shifted to leave out the zone's centre, so states at a band's very edge aren't sampled; a negative barrier means that the Fermi level lies in the band, and its size is rough", "VASP supplied the band edges' small steps from the k-mesh to the true extrema, and the spin–orbit shift", "the two mixed elements' chemical potentials differ as the energies of formation of GaAs and GaSb do, or as nearly as the contact allows", "Ga₂AsSb is an ordered crystal, which stands for the alloy with equal parts", "a parent compound's calculated gap is 0.2 to 0.4 eV too narrow, so this crystal's is probably narrower than the real alloy's"], "caution": "Some of these results are doubtful; see the notes after them.", "electron_barrier_eV": 0.17, "hole_barrier_eV": 0.24, "hse06_band_gap_eV": 0.41, "interface_energy_J_per_m2": 0.58, "interface_energy_with_no_reservoir_J_per_m2": 0.63, "values_are": "means over the cells", "cells_without_a_result": 0, "barrier_standard_error_eV": 0.07, "barrier_standard_error_is": "from the 0.14 eV by which such a contact's cells usually scatter", "chemical_potentials_against_the_elements_eV": {"Ga": -0.2, "As": -0.63, "Sb": -0.2, "Ni": 0.0}, "cells": [{"contact_face": "(111)", "contact_strains_percent": [1.9, -2.0], "area_angstrom2": 104.6, "formula": "As23Ga49Ni130Sb25", "electron_barrier_eV": 0.14, "hole_barrier_eV": 0.27, "interface_energy_J_per_m2": 0.65, "depth_of_the_deepest_atom_whose_bonding_differs_from_the_bulks_angstrom": 4.3, "k_mesh": [4, 2, 1], "largest_force_eV_per_angstrom": 0.057, "relaxation_settled": true, "thickest_mixed_layer_angstrom": 2.3, "contact_atoms": 130, "contact_atoms_over_3.6_angstrom_from_the_semiconductors": 62, "structure_from_the_learned_potential": {"lattice_angstrom": [[8.351, 0.0, 0.0], [0.0, 12.527, 0.0], [-0.116, -4.813, 35.922]], "species": ["Ni", "Ni", "Ni", "Ni", "Ni", "Ni", "Ni", "Ni", "Ni", "Ni", "Ni", "Ni", "Ni", "Ni", "Ni", "Ni", "Ni", "Ni", "Ni", "Ni", "Ni", "Ga", "Ni", "Ga", "Ni", "Ni", "Ga", "Ni", "Ni", "Ga", "Ga", "Ni", "Ga", "Ni", "Ni", "Ni", "Sb", "Ni", "Sb", "Sb", "Sb", "Sb", "Sb", "Sb", "Ga", "Ga", "Ga", "Ga", "Ga", "Ga", "As", "As", "As", "As", "As", "As", "Ga", "Ga", "Ga", "Ga", "Ga", "Ga", "Sb", "Sb", "Sb", "Sb", "Sb", "Sb", "Ga", "Ga", "Ga", "Ga", "Ga", "Ga", "As", "As", "As", "As", "As", "As", "Ga", "Ga", "Ga", "Ga", "Ga", "Ga", "Sb", "Sb", "Sb", "Sb", "Sb", "Sb", "Ga", "Ga", "Ga", "Ga", "Ga", "Ga", "As", "As", "As", "As", "As", "As", "Ga", "Ga", "Ga", "Ga", "Ga", "Ga", "Sb", "Sb", "Sb", "Sb", "Sb", "Sb", "Ga", "Ni", "Ga", "Ga", "Ga", "As", "Ni", "Ga", "Ga", "Ga", "Ni", "Ni", "Ni", "Ni", "Ni", "Ni", "Ni", "Ni", "Ni", "Ni", "Ni", "Ni", "Ni", "Ni", "Ni", "Ni", "Ni", "As", "As", "As", "As", "Ni", "Ni", "Ni", "Ni", "Ni", "Ni", "Ni", "Ni", "Ni", "Ni", "Ni", "Ni", "Ni", "Ni", "Ni", "Ni", "Ni", "Ni", "Ni", "Ni", "Ni", "Ni", "Ni", "Ni", "Ni", "Ni", "Ni", "Ni", "Ni", "Ni", "Ni", "Ni", "Ni", "Ni", "Ni", "Ni", "Ni", "Ni", "Ni", "Ni", "Ni", "Ni", "Ni", "Ni", "Ni", "Ni", "Ni", "Ni", "Ni", "Ni", "Ni", "Ni", "Ni", "Ni", "Ni", "Ni", "Ni", "Ni", "Ni", "Ni", "Ni", "Ni", "Ni", "Ni", "Ni", "Ni", "Ni", "Ni", "Ni", "Ni", "Ni", "Ni", "Ni", "Ni", "Ni", "Ni", "Ni", "Ni", "Ni", "Ni"], "cartesian_positions_angstrom": [[3.622, 5.261, -14.534], [3.613, 0.278, -14.53], [1.528, 6.516, -14.5], [3.62, 10.278, -14.51], [7.783, 5.276, -14.506], [7.806, 7.794, -14.493], [1.522, 11.561, -14.511], [5.72, 1.526, -14.49], [5.717, 6.512, -14.488], [7.785, 2.734, -14.476], [1.53, 3.979, -14.503], [3.593, 2.762, -14.513], [1.512, 1.554, -14.493], [7.768, 10.29, -14.47], [1.542, 9.033, -14.472], [5.684, 9.076, -14.459], [3.641, 7.783, -14.45], [7.815, 0.281, -14.463], [5.696, 11.53, -14.463], [5.741, 3.996, -14.417], [2.212, 5.129, -12.554], [6.316, 7.841, -12.548], [4.183, 11.559, -12.546], [0.107, 4.012, -12.549], [4.29, 1.506, -12.559], [4.324, 6.443, -12.486], [2.091, 0.42, -12.514], [0.064, 6.506, -12.474], [0.133, 11.54, -12.501], [4.292, 3.964, -12.515], [6.396, 0.272, -12.492], [0.122, 9.069, -12.442], [2.207, 10.359, -12.466], [6.475, 2.646, -12.241], [6.371, 5.247, -12.362], [6.296, 10.292, -12.275], [2.23, 7.647, -12.221], [2.122, 2.691, -11.994], [0.027, 2.085, -10.522], [4.559, 10.451, -10.388], [7.908, 10.412, -10.316], [4.043, 2.124, -10.233], [4.866, 6.21, -10.122], [7.822, 6.166, -10.124], [4.257, 8.387, -8.708], [8.322, 0.034, -8.752], [8.334, 4.011, -8.671], [4.214, 12.49, -8.696], [8.246, 8.353, -8.644], [4.242, 4.154, -8.586], [6.274, 0.053, -7.29], [6.302, 4.127, -7.211], [6.24, 8.407, -7.188], [2.08, 12.499, -7.372], [2.091, 4.188, -7.322], [2.088, 8.354, -7.402], [6.266, 10.506, -5.881], [6.263, 2.076, -5.862], [6.265, 6.26, -5.885], [2.083, 10.431, -5.946], [2.092, 2.078, -5.942], [2.086, 6.278, -5.939], [0.0, 10.439, -4.326], [8.351, 2.088, -4.326], [0.0, 6.264, -4.326], [4.176, 10.439, -4.326], [4.176, 2.088, -4.326], [4.176, 6.264, -4.326], [0.0, 0.0, -2.748], [8.351, 4.176, -2.748], [8.351, 8.351, -2.748], [4.176, 12.527, -2.748], [4.176, 4.176, -2.748], [4.176, 8.351, -2.748], [6.264, 0.0, -1.374], [6.264, 4.176, -1.374], [6.264, 8.351, -1.374], [2.088, 12.527, -1.374], [2.088, 4.176, -1.374], [2.088, 8.351, -1.374], [6.264, 10.439, 0.0], [6.264, 2.088, 0.0], [6.264, 6.264, 0.0], [2.088, 10.439, 0.0], [2.088, 2.088, 0.0], [2.088, 6.264, 0.0], [0.0, 10.439, 1.579], [8.351, 2.088, 1.579], [0.0, 6.264, 1.579], [4.176, 10.439, 1.579], [4.176, 2.088, 1.579], [4.176, 6.264, 1.579], [0.0, 0.0, 3.158], [8.351, 4.176, 3.158], [8.351, 8.351, 3.158], [4.176, 12.527, 3.158], [4.176, 4.176, 3.158], [4.176, 8.351, 3.158], [6.264, 0.0, 4.531], [6.264, 4.176, 4.531], [6.264, 8.351, 4.531], [2.088, 12.527, 4.531], [2.088, 4.176, 4.531], [2.088, 8.351, 4.531], [6.334, 10.465, 5.903], [6.326, 2.101, 5.964], [6.227, 6.223, 5.911], [2.083, 10.469, 5.928], [1.956, 2.085, 5.886], [2.178, 6.259, 5.876], [0.063, 5.611, 7.38], [4.197, 10.921, 7.55], [8.346, 10.188, 7.608], [4.059, 1.994, 7.565], [4.168, 6.033, 7.6], [0.049, 2.578, 7.792], [5.952, 9.438, 9.385], [1.986, 1.844, 9.303], [1.685, 6.641, 9.397], [3.037, 9.266, 9.366], [1.604, 11.996, 9.421], [6.942, 6.667, 9.585], [4.005, 0.223, 9.345], [3.309, 3.982, 9.433], [7.231, 11.917, 9.456], [6.132, 1.879, 9.51], [4.666, 7.474, 9.558], [0.249, 1.711, 11.284], [2.284, 10.482, 11.294], [6.5, 5.443, 11.431], [2.355, 7.965, 11.257], [2.272, 5.412, 11.323], [6.482, 8.039, 11.405], [0.21, 6.772, 11.333], [4.398, 1.807, 11.32], [6.549, 10.518, 11.387], [4.428, 9.273, 11.393], [6.457, 0.476, 11.397], [2.378, 0.506, 11.399], [2.295, 2.988, 11.412], [0.258, 11.784, 11.433], [4.419, 4.226, 11.49], [6.506, 3.01, 11.477], [4.399, 11.712, 11.5], [0.203, 4.173, 11.532], [0.256, 9.247, 11.594], [4.368, 6.609, 11.668], [0.913, 0.491, 13.415], [7.172, 1.698, 13.42], [5.069, 0.484, 13.415], [0.907, 7.962, 13.442], [2.978, 9.234, 13.421], [5.069, 7.988, 13.464], [2.972, 11.741, 13.42], [0.881, 5.479, 13.429], [7.161, 6.736, 13.475], [0.892, 2.946, 13.448], [2.99, 1.743, 13.439], [2.94, 6.719, 13.46], [7.15, 9.241, 13.48], [5.084, 10.482, 13.446], [5.072, 2.951, 13.457], [7.177, 11.764, 13.461], [2.978, 4.21, 13.473], [0.909, 10.515, 13.462], [7.149, 4.214, 13.507], [5.093, 5.441, 13.536], [5.722, 4.203, 15.495], [1.538, 4.221, 15.445], [7.806, 5.478, 15.46], [5.725, 6.736, 15.475], [3.625, 5.474, 15.473], [1.537, 6.72, 15.462], [7.813, 7.981, 15.454], [5.718, 9.238, 15.465], [3.625, 7.983, 15.442], [1.549, 9.234, 15.436], [7.813, 10.495, 15.453], [5.725, 11.742, 15.436], [3.629, 10.487, 15.423], [1.552, 11.759, 15.442], [7.822, 0.471, 15.437], [5.734, 1.71, 15.444], [3.642, 0.466, 15.428], [1.559, 1.715, 15.446], [7.814, 2.956, 15.459], [3.638, 2.968, 15.457], [6.371, 5.478, 17.46], [2.188, 5.466, 17.452], [0.105, 6.727, 17.454], [6.374, 7.983, 17.454], [4.28, 6.733, 17.444], [2.192, 7.98, 17.435], [0.107, 9.237, 17.435], [6.372, 10.491, 17.447], [4.28, 9.238, 17.438], [2.191, 10.491, 17.42], [0.111, 11.745, 17.435], [6.378, 0.461, 17.442], [4.286, 11.738, 17.425], [2.205, 0.47, 17.439], [0.116, 1.712, 17.44], [6.376, 2.962, 17.462], [4.294, 1.714, 17.442], [2.197, 2.97, 17.442], [0.102, 4.219, 17.446], [4.281, 4.216, 17.464], [7.023, 6.731, 19.46], [2.838, 6.727, 19.426], [0.757, 7.994, 19.426], [7.022, 9.226, 19.437], [4.939, 7.983, 19.433], [2.839, 9.234, 19.41], [0.747, 10.493, 19.421], [7.026, 11.733, 19.44], [4.935, 10.496, 19.444], [2.846, 11.734, 19.407], [0.762, 0.459, 19.434], [7.025, 1.721, 19.436], [4.944, 0.446, 19.438], [2.854, 1.724, 19.429], [0.763, 2.966, 19.428], [7.018, 4.225, 19.453], [4.938, 2.969, 19.46], [2.846, 4.214, 19.453], [0.75, 5.466, 19.444], [4.931, 5.48, 19.432]]}, "structure_relaxed_in_r2scan": {"lattice_angstrom": [[8.351, 0.0, 0.0], [0.0, 12.527, 0.0], [-0.075, -4.804, 35.998]], "species": ["Ni", "Ni", "Ni", "Ni", "Ni", "Ni", "Ni", "Ni", "Ni", "Ni", "Ni", "Ni", "Ni", "Ni", "Ni", "Ni", "Ni", "Ni", "Ni", "Ni", "Ni", "Ga", "Ni", "Ga", "Ni", "Ni", "Ga", "Ni", "Ni", "Ga", "Ga", "Ni", "Ga", "Ni", "Ni", "Ni", "Sb", "Ni", "Sb", "Sb", "Sb", "Sb", "Sb", "Sb", "Ga", "Ga", "Ga", "Ga", "Ga", "Ga", "As", "As", "As", "As", "As", "As", "Ga", "Ga", "Ga", "Ga", "Ga", "Ga", "Sb", "Sb", "Sb", "Sb", "Sb", "Sb", "Ga", "Ga", "Ga", "Ga", "Ga", "Ga", "As", "As", "As", "As", "As", "As", "Ga", "Ga", "Ga", "Ga", "Ga", "Ga", "Sb", "Sb", "Sb", "Sb", "Sb", "Sb", "Ga", "Ga", "Ga", "Ga", "Ga", "Ga", "As", "As", "As", "As", "As", "As", "Ga", "Ga", "Ga", "Ga", "Ga", "Ga", "Sb", "Sb", "Sb", "Sb", "Sb", "Sb", "Ga", "Ni", "Ga", "Ga", "Ga", "As", "Ni", "Ga", "Ga", "Ga", "Ni", "Ni", "Ni", "Ni", "Ni", "Ni", "Ni", "Ni", "Ni", "Ni", "Ni", "Ni", "Ni", "Ni", "Ni", "Ni", "Ni", "As", "As", "As", "As", "Ni", "Ni", "Ni", "Ni", "Ni", "Ni", "Ni", "Ni", "Ni", "Ni", "Ni", "Ni", "Ni", "Ni", "Ni", "Ni", "Ni", "Ni", "Ni", "Ni", "Ni", "Ni", "Ni", "Ni", "Ni", "Ni", "Ni", "Ni", "Ni", "Ni", "Ni", "Ni", "Ni", "Ni", "Ni", "Ni", "Ni", "Ni", "Ni", "Ni", "Ni", "Ni", "Ni", "Ni", "Ni", "Ni", "Ni", "Ni", "Ni", "Ni", "Ni", "Ni", "Ni", "Ni", "Ni", "Ni", "Ni", "Ni", "Ni", "Ni", "Ni", "Ni", "Ni", "Ni", "Ni", "Ni", "Ni", "Ni", "Ni", "Ni", "Ni", "Ni", "Ni", "Ni", "Ni", "Ni", "Ni", "Ni", "Ni", "Ni"], "cartesian_positions_angstrom": [[3.618, 5.26, -14.549], [3.616, 0.27, -14.535], [1.528, 6.507, -14.508], [3.619, 10.271, -14.529], [7.773, 5.269, -14.53], [7.812, 7.788, -14.513], [1.518, 11.56, -14.527], [5.716, 1.521, -14.516], [5.717, 6.511, -14.519], [7.774, 2.734, -14.506], [1.526, 3.98, -14.518], [3.592, 2.762, -14.543], [1.514, 1.553, -14.515], [7.773, 10.285, -14.491], [1.54, 9.028, -14.486], [5.697, 9.064, -14.498], [3.64, 7.776, -14.476], [7.806, 0.272, -14.497], [5.69, 11.52, -14.496], [5.725, 3.989, -14.467], [2.215, 5.111, -12.557], [6.306, 7.83, -12.518], [4.165, 11.564, -12.543], [0.112, 4.007, -12.52], [4.285, 1.525, -12.568], [4.327, 6.432, -12.478], [2.079, 0.422, -12.487], [0.06, 6.491, -12.465], [0.116, 11.547, -12.521], [4.297, 3.962, -12.492], [6.377, 0.257, -12.476], [0.106, 9.061, -12.463], [2.188, 10.354, -12.426], [6.477, 2.639, -12.251], [6.372, 5.213, -12.433], [6.296, 10.268, -12.32], [2.227, 7.648, -12.213], [2.13, 2.686, -11.942], [0.024, 2.105, -10.505], [4.606, 10.436, -10.378], [7.849, 10.422, -10.317], [4.004, 2.114, -10.222], [4.913, 6.213, -10.106], [7.806, 6.189, -10.096], [4.264, 8.38, -8.698], [8.324, 0.037, -8.764], [8.338, 4.022, -8.666], [4.217, 12.474, -8.699], [8.255, 8.367, -8.642], [4.248, 4.156, -8.591], [6.277, 0.057, -7.286], [6.303, 4.127, -7.202], [6.248, 8.41, -7.178], [2.081, 12.496, -7.362], [2.097, 4.193, -7.314], [2.094, 8.359, -7.385], [6.267, 10.512, -5.882], [6.264, 2.072, -5.859], [6.264, 6.26, -5.886], [2.084, 10.431, -5.941], [2.092, 2.077, -5.944], [2.087, 6.28, -5.935], [0.0, 10.439, -4.326], [8.351, 2.088, -4.326], [0.0, 6.264, -4.326], [4.176, 10.439, -4.326], [4.176, 2.088, -4.326], [4.176, 6.264, -4.326], [0.0, 0.0, -2.748], [8.351, 4.176, -2.748], [8.351, 8.351, -2.748], [4.176, 12.527, -2.748], [4.176, 4.176, -2.748], [4.176, 8.351, -2.748], [6.264, 0.0, -1.374], [6.264, 4.176, -1.374], [6.264, 8.351, -1.374], [2.088, 12.527, -1.374], [2.088, 4.176, -1.374], [2.088, 8.351, -1.374], [6.264, 10.439, 0.0], [6.264, 2.088, 0.0], [6.264, 6.264, 0.0], [2.088, 10.439, 0.0], [2.088, 2.088, 0.0], [2.088, 6.264, 0.0], [0.0, 10.439, 1.579], [8.351, 2.088, 1.579], [0.0, 6.264, 1.579], [4.176, 10.439, 1.579], [4.176, 2.088, 1.579], [4.176, 6.264, 1.579], [0.0, 0.0, 3.158], [8.351, 4.176, 3.158], [8.351, 8.351, 3.158], [4.176, 12.527, 3.158], [4.176, 4.176, 3.158], [4.176, 8.351, 3.158], [6.264, 0.0, 4.531], [6.264, 4.176, 4.531], [6.264, 8.351, 4.531], [2.088, 12.527, 4.531], [2.088, 4.176, 4.531], [2.088, 8.351, 4.531], [6.322, 10.458, 5.909], [6.312, 2.107, 5.969], [6.232, 6.22, 5.91], [2.08, 10.463, 5.92], [1.975, 2.082, 5.885], [2.149, 6.262, 5.874], [0.042, 5.578, 7.382], [4.184, 10.874, 7.554], [8.351, 10.162, 7.612], [4.058, 2.042, 7.575], [4.149, 6.019, 7.588], [0.057, 2.567, 7.758], [5.993, 9.451, 9.372], [1.958, 1.86, 9.318], [1.688, 6.68, 9.39], [2.998, 9.21, 9.345], [1.612, 12.008, 9.409], [6.975, 6.724, 9.558], [3.983, 0.204, 9.295], [3.268, 4.009, 9.407], [7.218, 11.907, 9.437], [6.116, 1.848, 9.468], [4.737, 7.485, 9.515], [0.263, 1.72, 11.316], [2.282, 10.476, 11.285], [6.507, 5.478, 11.411], [2.348, 7.965, 11.314], [2.248, 5.416, 11.324], [6.466, 8.042, 11.443], [0.205, 6.803, 11.354], [4.406, 1.796, 11.331], [6.543, 10.519, 11.397], [4.417, 9.266, 11.4], [6.472, 0.48, 11.413], [2.377, 0.52, 11.409], [2.314, 2.987, 11.43], [0.252, 11.794, 11.439], [4.41, 4.227, 11.486], [6.506, 3.002, 11.457], [4.4, 11.712, 11.448], [0.19, 4.201, 11.504], [0.25, 9.267, 11.582], [4.354, 6.611, 11.622], [0.905, 0.488, 13.439], [7.158, 1.706, 13.434], [5.061, 0.489, 13.433], [0.897, 7.973, 13.478], [2.966, 9.247, 13.446], [5.05, 7.994, 13.49], [2.961, 11.744, 13.439], [0.878, 5.488, 13.455], [7.148, 6.739, 13.488], [0.889, 2.954, 13.463], [2.978, 1.743, 13.452], [2.934, 6.723, 13.487], [7.135, 9.248, 13.505], [5.075, 10.483, 13.47], [5.065, 2.958, 13.454], [7.159, 11.772, 13.473], [2.974, 4.214, 13.484], [0.896, 10.526, 13.48], [7.136, 4.221, 13.502], [5.078, 5.448, 13.533], [5.721, 4.208, 15.503], [1.539, 4.222, 15.465], [7.803, 5.475, 15.474], [5.714, 6.734, 15.496], [3.626, 5.478, 15.489], [1.53, 6.725, 15.495], [7.804, 7.98, 15.479], [5.709, 9.239, 15.496], [3.619, 7.981, 15.465], [1.54, 9.238, 15.468], [7.806, 10.496, 15.466], [5.718, 11.749, 15.458], [3.632, 10.494, 15.452], [1.546, 11.761, 15.473], [7.819, 0.48, 15.454], [5.73, 1.719, 15.468], [3.639, 0.465, 15.445], [1.558, 1.719, 15.47], [7.811, 2.967, 15.473], [3.636, 2.971, 15.47], [6.381, 5.48, 17.488], [2.204, 5.464, 17.484], [0.117, 6.727, 17.487], [6.384, 7.985, 17.488], [4.288, 6.732, 17.48], [2.203, 7.982, 17.479], [0.116, 9.239, 17.467], [6.38, 10.495, 17.471], [4.285, 9.237, 17.474], [2.201, 10.493, 17.448], [0.121, 11.744, 17.465], [6.388, 0.465, 17.47], [4.294, 11.742, 17.465], [2.21, 0.475, 17.473], [0.127, 1.717, 17.471], [6.387, 2.963, 17.487], [4.299, 1.717, 17.466], [2.208, 2.974, 17.48], [0.117, 4.227, 17.483], [4.294, 4.218, 17.483], [7.049, 6.728, 19.495], [2.866, 6.734, 19.477], [0.783, 7.999, 19.478], [7.046, 9.232, 19.474], [4.965, 7.984, 19.477], [2.865, 9.237, 19.453], [0.774, 10.494, 19.476], [7.052, 11.738, 19.462], [4.958, 10.498, 19.488], [2.868, 11.739, 19.45], [0.78, 0.463, 19.49], [7.052, 1.73, 19.478], [4.963, 0.453, 19.48], [2.874, 1.72, 19.473], [0.795, 2.97, 19.479], [7.046, 4.222, 19.485], [4.965, 2.968, 19.501], [2.876, 4.216, 19.5], [0.779, 5.471, 19.494], [4.953, 5.477, 19.476]]}}, {"contact_face": "(311)", "contact_strains_percent": [2.4, -3.0], "area_angstrom2": 69.7, "formula": "As19Ga35Ni87Sb17", "electron_barrier_eV": 0.24, "hole_barrier_eV": 0.17, "interface_energy_J_per_m2": 0.7, "rough_electron_barriers_at_the_semiconductors_upper_and_lower_faces_from_the_field_in_its_middle_eV": [0.41, 0.07], "depth_of_the_deepest_atom_whose_bonding_differs_from_the_bulks_angstrom": 4.4, "k_mesh": [4, 4, 1], "largest_force_eV_per_angstrom": 0.067, "relaxation_settled": true, "thickest_mixed_layer_angstrom": 2.4, "contact_atoms": 87, "contact_atoms_over_3.6_angstrom_from_the_semiconductors": 44, "structure_from_the_learned_potential": {"lattice_angstrom": [[-8.351, 0.0, 0.0], [-4.176, -8.351, 0.0], [2.898, 2.416, 37.841]], "species": ["Ni", "Ni", "Ni", "Ni", "Ni", "Ni", "Ni", "Ni", "Ni", "Ni", "Ni", "Ni", "Ni", "Ni", "Ni", "Ni", "Ni", "Ni", "Ni", "Ni", "Ni", "As", "Ni", "Ni", "Ni", "Ni", "Ni", "Ni", "As", "As", "Ga", "Ga", "Ni", "Ga", "Ga", "Ni", "Sb", "Sb", "Sb", "Sb", "Sb", "Ga", "Ga", "Ga", "Ga", "As", "As", "As", "As", "Ga", "Ga", "Ga", "Ga", "Sb", "Sb", "Sb", "Sb", "Ga", "Ga", "Ga", "Ga", "As", "As", "As", "As", "Ga", "Ga", "Ga", "Ga", "Sb", "Sb", "Sb", "Sb", "Ga", "Ga", "Ga", "Ga", "As", "As", "As", "As", "Ga", "Ga", "Ga", "Ga", "Sb", "Sb", "Sb", "Sb", "Ga", "Ga", "Ga", "Ni", "As", "Ni", "Ga", "As", "Ga", "Ni", "Ga", "Ni", "As", "Ni", "Ni", "Ni", "Ni", "Ni", "Ga", "As", "Ni", "Ni", "Ni", "Ni", "Ni", "Ni", "Ni", "Ni", "Ni", "Ni", "Ni", "Ni", "Ni", "Ni", "Ni", "Ni", "Ni", "Ni", "Ni", "Ni", "Ni", "Ni", "Ni", "Ni", "Ni", "Ni", "Ni", "Ni", "Ni", "Ni", "Ni", "Ni", "Ni", "Ni", "Ni", "Ni", "Ni", "Ni", "Ni", "Ni", "Ni", "Ni", "Ni", "Ni", "Ni", "Ni", "Ni", "Ni", "Ni"], "cartesian_positions_angstrom": [[-4.634, -7.063, -17.305], [-4.623, -2.307, -17.293], [-8.811, -5.89, -17.293], [-8.808, -1.124, -17.285], [-8.816, -3.489, -17.286], [-8.803, -8.268, -17.268], [-4.634, -4.687, -17.271], [-6.522, -8.272, -16.23], [-6.519, -1.118, -16.227], [-6.538, -3.52, -16.212], [-2.334, -2.32, -16.205], [-10.689, -7.068, -16.188], [-10.711, -4.699, -16.19], [-6.527, -5.891, -16.196], [-4.247, -8.25, -15.285], [-8.466, -4.695, -15.266], [-4.245, -1.118, -15.194], [-4.263, -5.892, -15.18], [-4.285, -3.474, -15.166], [-8.433, -7.04, -15.16], [-8.39, -2.31, -15.111], [-6.168, -2.333, -14.14], [-1.969, -1.159, -14.097], [-6.053, -7.113, -14.091], [-10.342, -8.307, -14.073], [-1.979, -3.496, -14.04], [-10.356, -5.899, -13.978], [-6.253, -4.7, -13.972], [-7.901, -8.234, -13.269], [-3.874, -4.676, -13.242], [-8.369, -0.476, -13.065], [-8.484, -4.536, -12.976], [-4.007, -2.237, -12.879], [-6.268, -6.079, -12.016], [-1.813, -2.332, -11.96], [-6.358, -1.331, -11.938], [-10.418, -7.102, -11.783], [-4.415, -2.066, -10.415], [-8.114, -2.063, -10.295], [-4.319, -6.282, -10.194], [-8.206, -6.233, -10.165], [-4.2, -4.097, -8.73], [-4.123, -0.065, -8.7], [-8.322, -4.108, -8.625], [-0.048, -0.042, -8.626], [-10.456, -4.14, -7.331], [-6.24, -4.167, -7.266], [-10.425, -8.34, -7.326], [-2.101, -0.034, -7.256], [-10.439, -6.252, -5.932], [-6.264, -6.27, -5.898], [-6.26, -2.057, -5.906], [-2.092, -2.104, -5.891], [-8.351, -6.264, -4.326], [-4.176, -6.264, -4.326], [-4.176, -2.088, -4.326], [-8.351, -2.088, -4.326], [-8.351, -4.176, -2.748], [-4.176, -4.176, -2.748], [-4.176, 0.0, -2.748], [0.0, 0.0, -2.748], [-10.439, -4.176, -1.374], [-6.264, -4.176, -1.374], [-10.439, -8.351, -1.374], [-2.088, 0.0, -1.374], [-10.439, -6.264, 0.0], [-6.264, -6.264, 0.0], [-6.264, -2.088, 0.0], [-2.088, -2.088, 0.0], [-8.351, -6.264, 1.579], [-4.176, -6.264, 1.579], [-4.176, -2.088, 1.579], [-8.351, -2.088, 1.579], [-8.351, -4.176, 3.158], [-4.176, -4.176, 3.158], [-4.176, 0.0, 3.158], [0.0, 0.0, 3.158], [-10.439, -4.176, 4.531], [-6.264, -4.176, 4.531], [-10.439, -8.351, 4.531], [-2.088, 0.0, 4.531], [-10.547, -6.278, 5.897], [-6.208, -6.234, 5.979], [-6.189, -2.101, 5.908], [-2.151, -2.091, 5.882], [-4.148, -5.963, 7.634], [-4.128, -2.222, 7.594], [-8.348, -2.038, 7.38], [-8.436, -6.316, 7.43], [-4.66, -8.236, 8.913], [-8.83, -4.225, 8.931], [-4.106, -0.04, 9.111], [-7.784, -2.242, 9.891], [-6.448, -4.391, 10.072], [-6.481, -7.658, 10.429], [-3.66, -3.486, 10.008], [-6.41, -0.366, 10.281], [-1.281, -1.275, 11.032], [-1.47, -3.588, 10.96], [-4.808, -6.164, 11.046], [-5.55, -2.445, 11.11], [-9.561, -5.834, 11.295], [-7.23, -5.859, 12.01], [-11.283, -7.171, 12.019], [-3.28, -2.275, 12.127], [-3.251, -4.712, 12.132], [-7.445, -1.138, 12.204], [-7.472, -3.483, 12.244], [-7.543, -8.253, 12.366], [-5.153, -8.18, 13.052], [-5.194, -1.095, 13.189], [-1.014, -2.278, 13.22], [-5.119, -3.484, 13.266], [-9.304, -4.652, 13.273], [-9.252, -7.028, 13.315], [-5.075, -5.834, 13.34], [-2.87, -3.485, 14.274], [-11.233, -8.24, 14.251], [-7.012, -4.676, 14.304], [-6.989, -7.028, 14.312], [-2.859, -1.095, 14.308], [-2.847, -5.874, 14.28], [-7.044, -2.278, 14.32], [-0.597, -1.068, 15.292], [-4.766, -2.275, 15.339], [-8.937, -3.456, 15.347], [-4.746, -7.063, 15.342], [-8.943, -8.249, 15.358], [-4.746, -4.656, 15.376], [-8.911, -5.843, 15.375], [-2.476, -4.662, 16.377], [-6.663, -3.469, 16.395], [-2.483, -2.281, 16.383], [-10.831, -7.048, 16.369], [-6.643, -5.856, 16.412], [-6.671, -1.073, 16.38], [-6.659, -8.244, 16.395], [-4.374, -5.86, 17.443], [-8.553, -4.652, 17.444], [-4.38, -3.468, 17.439], [-4.387, -8.242, 17.428], [-8.553, -7.048, 17.443], [-8.564, -2.265, 17.428], [-4.385, -1.088, 17.434], [-6.281, -7.046, 18.485], [-10.456, -5.858, 18.466], [-6.279, -4.66, 18.485], [-2.112, -1.087, 18.476], [-10.463, -8.239, 18.467], [-2.107, -3.467, 18.472], [-6.289, -2.27, 18.468], [-8.179, -8.245, 19.526], [-4.006, -7.054, 19.531], [-8.181, -5.849, 19.535], [-4.01, -2.281, 19.53], [-8.186, -1.084, 19.532], [-4.002, -4.663, 19.528], [-8.179, -3.463, 19.537]]}, "structure_relaxed_in_r2scan": {"lattice_angstrom": [[-8.351, 0.0, 0.0], [-4.176, -8.351, 0.0], [2.875, 2.406, 37.916]], "species": ["Ni", "Ni", "Ni", "Ni", "Ni", "Ni", "Ni", "Ni", "Ni", "Ni", "Ni", "Ni", "Ni", "Ni", "Ni", "Ni", "Ni", "Ni", "Ni", "Ni", "Ni", "As", "Ni", "Ni", "Ni", "Ni", "Ni", "Ni", "As", "As", "Ga", "Ga", "Ni", "Ga", "Ga", "Ni", "Sb", "Sb", "Sb", "Sb", "Sb", "Ga", "Ga", "Ga", "Ga", "As", "As", "As", "As", "Ga", "Ga", "Ga", "Ga", "Sb", "Sb", "Sb", "Sb", "Ga", "Ga", "Ga", "Ga", "As", "As", "As", "As", "Ga", "Ga", "Ga", "Ga", "Sb", "Sb", "Sb", "Sb", "Ga", "Ga", "Ga", "Ga", "As", "As", "As", "As", "Ga", "Ga", "Ga", "Ga", "Sb", "Sb", "Sb", "Sb", "Ga", "Ga", "Ga", "Ni", "As", "Ni", "Ga", "As", "Ga", "Ni", "Ga", "Ni", "As", "Ni", "Ni", "Ni", "Ni", "Ni", "Ga", "As", "Ni", "Ni", "Ni", "Ni", "Ni", "Ni", "Ni", "Ni", "Ni", "Ni", "Ni", "Ni", "Ni", "Ni", "Ni", "Ni", "Ni", "Ni", "Ni", "Ni", "Ni", "Ni", "Ni", "Ni", "Ni", "Ni", "Ni", "Ni", "Ni", "Ni", "Ni", "Ni", "Ni", "Ni", "Ni", "Ni", "Ni", "Ni", "Ni", "Ni", "Ni", "Ni", "Ni", "Ni", "Ni", "Ni", "Ni", "Ni", "Ni"], "cartesian_positions_angstrom": [[-4.623, -7.068, -17.324], [-4.622, -2.307, -17.324], [-8.803, -5.883, -17.321], [-8.807, -1.12, -17.3], [-8.804, -3.492, -17.297], [-8.798, -8.268, -17.291], [-4.625, -4.69, -17.29], [-6.5, -8.265, -16.248], [-6.521, -1.106, -16.259], [-6.527, -3.519, -16.246], [-2.332, -2.314, -16.236], [-10.678, -7.076, -16.207], [-10.684, -4.701, -16.221], [-6.517, -5.885, -16.223], [-4.243, -8.246, -15.275], [-8.451, -4.701, -15.259], [-4.243, -1.12, -15.219], [-4.25, -5.891, -15.202], [-4.273, -3.479, -15.194], [-8.423, -7.041, -15.192], [-8.384, -2.309, -15.134], [-6.172, -2.326, -14.114], [-1.964, -1.159, -14.098], [-6.051, -7.106, -14.082], [-10.351, -8.298, -14.07], [-1.981, -3.489, -14.072], [-10.341, -5.892, -13.974], [-6.249, -4.696, -13.967], [-7.895, -8.228, -13.278], [-3.868, -4.671, -13.242], [-8.356, -0.552, -13.043], [-8.466, -4.445, -12.944], [-4.035, -2.246, -12.874], [-6.276, -6.066, -11.994], [-1.851, -2.342, -11.943], [-6.384, -1.356, -11.904], [-10.397, -7.12, -11.76], [-4.438, -2.053, -10.402], [-8.164, -2.07, -10.303], [-4.301, -6.266, -10.19], [-8.203, -6.246, -10.137], [-4.198, -4.08, -8.719], [-4.11, -0.08, -8.673], [-8.334, -4.103, -8.619], [-0.057, -0.042, -8.631], [-10.461, -4.143, -7.318], [-6.243, -4.171, -7.262], [-10.427, -8.346, -7.325], [-2.094, -0.038, -7.233], [-10.44, -6.259, -5.93], [-6.263, -6.267, -5.896], [-6.261, -2.06, -5.907], [-2.091, -2.112, -5.882], [-8.351, -6.264, -4.326], [-4.176, -6.264, -4.326], [-4.176, -2.088, -4.326], [-8.351, -2.088, -4.326], [-8.351, -4.176, -2.748], [-4.176, -4.176, -2.748], [-4.176, 0.0, -2.748], [0.0, 0.0, -2.748], [-10.439, -4.176, -1.374], [-6.264, -4.176, -1.374], [-10.439, -8.351, -1.374], [-2.088, 0.0, -1.374], [-10.439, -6.264, 0.0], [-6.264, -6.264, 0.0], [-6.264, -2.088, 0.0], [-2.088, -2.088, 0.0], [-8.351, -6.264, 1.579], [-4.176, -6.264, 1.579], [-4.176, -2.088, 1.579], [-8.351, -2.088, 1.579], [-8.351, -4.176, 3.158], [-4.176, -4.176, 3.158], [-4.176, 0.0, 3.158], [0.0, 0.0, 3.158], [-10.439, -4.176, 4.531], [-6.264, -4.176, 4.531], [-10.439, -8.351, 4.531], [-2.088, 0.0, 4.531], [-10.558, -6.276, 5.879], [-6.209, -6.232, 5.967], [-6.176, -2.096, 5.915], [-2.158, -2.092, 5.891], [-4.143, -5.943, 7.598], [-4.122, -2.174, 7.613], [-8.333, -1.979, 7.364], [-8.439, -6.273, 7.407], [-4.612, -8.194, 8.933], [-8.86, -4.175, 8.885], [-4.106, 0.033, 9.098], [-7.771, -2.268, 9.889], [-6.454, -4.399, 10.046], [-6.449, -7.689, 10.427], [-3.66, -3.492, 9.985], [-6.432, -0.334, 10.252], [-1.255, -1.285, 11.022], [-1.473, -3.592, 10.945], [-4.807, -6.126, 10.951], [-5.557, -2.466, 11.119], [-9.611, -5.843, 11.271], [-7.245, -5.868, 11.961], [-11.343, -7.162, 12.019], [-3.272, -2.292, 12.133], [-3.269, -4.71, 12.13], [-7.421, -1.159, 12.194], [-7.488, -3.503, 12.225], [-7.546, -8.27, 12.315], [-5.162, -8.214, 13.083], [-5.189, -1.111, 13.202], [-1.016, -2.3, 13.234], [-5.118, -3.492, 13.276], [-9.303, -4.676, 13.281], [-9.26, -7.045, 13.305], [-5.091, -5.863, 13.305], [-2.863, -3.496, 14.291], [-11.23, -8.263, 14.254], [-7.013, -4.693, 14.311], [-7.006, -7.041, 14.309], [-2.878, -1.109, 14.318], [-2.871, -5.886, 14.291], [-7.052, -2.293, 14.33], [-0.598, -1.082, 15.303], [-4.763, -2.294, 15.345], [-8.939, -3.477, 15.363], [-4.754, -7.07, 15.348], [-8.949, -8.258, 15.371], [-4.75, -4.681, 15.37], [-8.918, -5.862, 15.375], [-2.476, -4.679, 16.394], [-6.653, -3.483, 16.403], [-2.473, -2.293, 16.407], [-10.832, -7.065, 16.383], [-6.648, -5.869, 16.43], [-6.664, -1.09, 16.398], [-6.65, -8.255, 16.401], [-4.374, -5.871, 17.467], [-8.557, -4.67, 17.458], [-4.383, -3.481, 17.453], [-4.388, -8.251, 17.448], [-8.561, -7.064, 17.462], [-8.552, -2.276, 17.452], [-4.383, -1.098, 17.449], [-6.299, -7.055, 18.512], [-10.478, -5.868, 18.506], [-6.29, -4.669, 18.519], [-2.12, -1.098, 18.509], [-10.474, -8.25, 18.508], [-2.113, -3.477, 18.508], [-6.299, -2.282, 18.501], [-8.203, -8.252, 19.566], [-4.028, -7.063, 19.577], [-8.206, -5.859, 19.558], [-4.029, -2.286, 19.56], [-8.2, -1.095, 19.572], [-4.026, -4.668, 19.57], [-8.199, -3.477, 19.579]]}}, {"contact_face": "(100)", "contact_strains_percent": [5.3, 5.3], "area_angstrom2": 87.2, "formula": "As18Ga45Ni97Sb20", "electron_barrier_eV": 0.17, "hole_barrier_eV": 0.25, "interface_energy_J_per_m2": 0.41, "rough_electron_barriers_at_the_semiconductors_upper_and_lower_faces_from_the_field_in_its_middle_eV": [0.3, 0.03], "depth_of_the_deepest_atom_whose_bonding_differs_from_the_bulks_angstrom": 4.2, "k_mesh": [4, 4, 1], "largest_force_eV_per_angstrom": 0.062, "relaxation_settled": true, "thickest_mixed_layer_angstrom": 1.8, "contact_atoms": 97, "contact_atoms_over_3.6_angstrom_from_the_semiconductors": 43, "structure_from_the_learned_potential": {"lattice_angstrom": [[4.176, 8.351, 0.0], [-8.351, 4.176, 0.0], [-2.464, 1.273, 35.072]], "species": ["Ni", "Ni", "Ni", "Ni", "Ni", "Ni", "Ni", "Ni", "Ni", "Ni", "Ni", "Ni", "Ni", "Ni", "Ni", "Ni", "Ni", "Ni", "Ni", "Ni", "Ni", "Ni", "Ni", "Ni", "Ni", "Ni", "Ga", "Ga", "Ga", "Ni", "Ni", "Ni", "Ni", "Ni", "Ni", "Ni", "Ni", "Ni", "Ni", "Ga", "Ni", "Ni", "Ga", "Sb", "Sb", "Sb", "Sb", "Sb", "Ga", "Ga", "Ga", "Ga", "Ga", "As", "As", "As", "As", "As", "Ga", "Ga", "Ga", "Ga", "Ga", "Sb", "Sb", "Sb", "Sb", "Sb", "Ga", "Ga", "Ga", "Ga", "Ga", "As", "As", "As", "As", "As", "Ga", "Ga", "Ga", "Ga", "Ga", "Sb", "Sb", "Sb", "Sb", "Sb", "Ga", "Ga", "Ga", "Ga", "Ga", "As", "As", "As", "As", "As", "Ga", "Ga", "Ga", "Ga", "Ga", "Sb", "Sb", "Sb", "Sb", "Sb", "Ga", "Ga", "Ga", "Ga", "As", "As", "Ni", "Ni", "Ni", "Ga", "Ga", "Ni", "Ga", "Ga", "Ni", "Ni", "Ni", "As", "Ga", "Ga", "Ni", "Ni", "Ni", "Ni", "Ni", "Ni", "Ni", "Ni", "Ni", "Ni", "Ni", "Ni", "Ni", "Ni", "Ni", "Ni", "Ni", "Ni", "Ni", "Ni", "Ni", "Ni", "Ni", "Ni", "Ni", "Ni", "Ni", "Ni", "Ni", "Ni", "Ni", "Ni", "Ni", "Ni", "Ni", "Ni", "Ni", "Ni", "Ni", "Ni", "Ni", "Ni", "Ni", "Ni", "Ni", "Ni", "Ni", "Ni", "Ni", "Ni", "Ni", "Ni"], "cartesian_positions_angstrom": [[-0.618, 2.901, -15.876], [-2.879, 1.622, -15.87], [-1.917, 5.131, -15.859], [1.65, 4.208, -15.864], [-4.125, 3.881, -15.864], [-5.438, 6.121, -15.857], [-3.215, 7.42, -15.844], [-7.657, 4.83, -15.844], [2.606, 7.723, -15.85], [-4.491, 9.654, -15.841], [-2.186, 10.955, -15.838], [0.352, 6.451, -15.843], [-0.915, 8.722, -15.831], [-1.463, 6.901, -14.316], [-0.117, 4.636, -14.293], [-1.106, 1.163, -14.292], [1.161, 2.426, -14.283], [-3.947, 11.413, -14.271], [-2.701, 9.2, -14.266], [-4.97, 7.892, -14.249], [-2.373, 3.341, -14.255], [2.082, 5.989, -14.236], [-3.702, 5.655, -14.244], [0.851, 8.215, -14.23], [-5.843, 4.343, -14.216], [-0.435, 10.511, -14.205], [-1.855, 5.068, -12.72], [-0.986, 8.627, -12.722], [-7.605, 4.763, -12.707], [-4.446, 9.72, -12.693], [1.61, 4.198, -12.673], [-3.215, 7.444, -12.652], [2.646, 7.815, -12.64], [0.212, 6.394, -12.615], [-0.584, 2.821, -12.571], [-2.834, 1.684, -12.572], [-5.491, 6.149, -12.52], [-4.077, 3.972, -12.519], [-2.135, 10.912, -12.44], [2.047, 6.029, -11.2], [0.705, 8.234, -10.959], [-4.914, 8.155, -10.909], [-1.296, 1.096, -10.874], [1.129, 2.756, -10.676], [-4.419, 2.284, -10.635], [-3.807, 5.923, -10.636], [-3.579, 10.414, -10.43], [-0.691, 6.218, -10.232], [-0.081, 0.102, -8.873], [-4.174, 8.27, -8.694], [0.022, 8.407, -8.681], [0.109, 4.222, -8.618], [-4.154, 4.124, -8.626], [-6.315, 4.247, -7.386], [2.15, 4.229, -7.211], [2.1, 8.32, -7.299], [-2.049, 4.086, -7.298], [-2.083, 8.361, -7.328], [-2.104, 10.484, -5.945], [-6.264, 6.277, -5.904], [2.09, 6.298, -5.864], [-2.086, 2.03, -5.892], [-2.08, 6.245, -5.929], [-4.176, 2.088, -4.326], [-4.176, 6.264, -4.326], [-4.176, 10.439, -4.326], [0.0, 2.088, -4.326], [0.0, 6.264, -4.326], [-4.176, 4.176, -2.748], [-4.176, 8.351, -2.748], [0.0, 0.0, -2.748], [0.0, 4.176, -2.748], [0.0, 8.351, -2.748], [-6.264, 4.176, -1.374], [2.088, 4.176, -1.374], [2.088, 8.351, -1.374], [-2.088, 4.176, -1.374], [-2.088, 8.351, -1.374], [-2.088, 10.439, 0.0], [-6.264, 6.264, 0.0], [2.088, 6.264, 0.0], [-2.088, 2.088, 0.0], [-2.088, 6.264, 0.0], [-4.176, 2.088, 1.579], [-4.176, 6.264, 1.579], [-4.176, 10.439, 1.579], [0.0, 2.088, 1.579], [0.0, 6.264, 1.579], [-4.176, 4.176, 3.158], [-4.176, 8.351, 3.158], [0.0, 0.0, 3.158], [0.0, 4.176, 3.158], [0.0, 8.351, 3.158], [-6.264, 4.176, 4.531], [2.088, 4.176, 4.531], [2.088, 8.351, 4.531], [-2.088, 4.176, 4.531], [-2.088, 8.351, 4.531], [-2.046, 10.439, 5.969], [-6.206, 6.214, 5.923], [2.09, 6.257, 5.843], [-2.047, 2.087, 5.972], [-2.148, 6.306, 5.865], [-0.024, 6.39, 7.354], [-4.27, 10.265, 7.507], [-4.106, 2.149, 7.599], [-4.159, 6.319, 7.553], [0.115, 2.046, 7.657], [-0.874, 4.448, 8.874], [-5.243, 8.315, 9.147], [-3.557, 4.255, 9.199], [0.363, 8.363, 9.175], [3.775, 8.152, 9.237], [-2.242, 7.986, 9.703], [0.853, 3.197, 9.845], [1.982, 8.358, 10.912], [-1.535, 3.766, 11.038], [-2.675, 11.718, 11.106], [0.663, 5.164, 11.155], [-0.42, 7.338, 11.22], [-0.306, 1.562, 11.238], [-3.559, 2.332, 11.27], [-1.594, 9.532, 11.268], [-3.911, 8.261, 11.236], [-4.689, 4.586, 11.262], [-5.82, 6.7, 11.262], [-2.591, 5.967, 11.32], [3.188, 6.208, 11.315], [0.456, 3.253, 12.709], [-6.632, 5.122, 12.795], [1.389, 6.77, 12.809], [3.689, 8.064, 12.806], [-3.362, 10.028, 12.854], [0.177, 8.978, 12.883], [-5.71, 8.618, 12.849], [-1.846, 1.935, 12.896], [-5.293, 2.898, 12.934], [-2.118, 7.759, 12.93], [-0.866, 5.477, 12.92], [-3.043, 4.159, 12.976], [-4.325, 6.423, 12.966], [3.178, 6.274, 14.428], [-0.011, 1.468, 14.45], [0.939, 4.984, 14.463], [1.918, 8.5, 14.472], [-1.256, 3.681, 14.482], [-3.89, 8.244, 14.476], [-2.933, 11.756, 14.482], [-1.615, 9.494, 14.505], [-6.185, 6.91, 14.482], [-0.338, 7.235, 14.501], [-4.861, 4.665, 14.517], [-3.56, 2.39, 14.534], [-2.587, 5.975, 14.534], [-3.416, 9.979, 16.059], [3.666, 8.038, 16.053], [1.439, 6.742, 16.058], [0.153, 8.984, 16.078], [-5.337, 2.898, 16.073], [-6.626, 5.158, 16.067], [0.459, 3.223, 16.077], [-1.772, 1.92, 16.06], [-3.06, 4.18, 16.054], [-4.38, 6.465, 16.051], [-5.651, 8.696, 16.053], [-0.817, 5.462, 16.066], [-2.127, 7.736, 16.072], [-2.921, 11.738, 17.634], [-0.023, 1.452, 17.646], [1.917, 8.508, 17.656], [-3.549, 2.405, 17.638], [-4.839, 4.667, 17.614], [-6.127, 6.928, 17.643], [0.94, 4.992, 17.639], [-1.312, 3.7, 17.64], [-2.603, 5.96, 17.638], [-3.892, 8.216, 17.667], [3.191, 6.28, 17.663], [-0.35, 7.237, 17.632], [-1.637, 9.481, 17.641]]}, "structure_relaxed_in_r2scan": {"lattice_angstrom": [[4.176, 8.351, 0.0], [-8.351, 4.176, 0.0], [-2.469, 1.279, 35.26]], "species": ["Ni", "Ni", "Ni", "Ni", "Ni", "Ni", "Ni", "Ni", "Ni", "Ni", "Ni", "Ni", "Ni", "Ni", "Ni", "Ni", "Ni", "Ni", "Ni", "Ni", "Ni", "Ni", "Ni", "Ni", "Ni", "Ni", "Ga", "Ga", "Ga", "Ni", "Ni", "Ni", "Ni", "Ni", "Ni", "Ni", "Ni", "Ni", "Ni", "Ga", "Ni", "Ni", "Ga", "Sb", "Sb", "Sb", "Sb", "Sb", "Ga", "Ga", "Ga", "Ga", "Ga", "As", "As", "As", "As", "As", "Ga", "Ga", "Ga", "Ga", "Ga", "Sb", "Sb", "Sb", "Sb", "Sb", "Ga", "Ga", "Ga", "Ga", "Ga", "As", "As", "As", "As", "As", "Ga", "Ga", "Ga", "Ga", "Ga", "Sb", "Sb", "Sb", "Sb", "Sb", "Ga", "Ga", "Ga", "Ga", "Ga", "As", "As", "As", "As", "As", "Ga", "Ga", "Ga", "Ga", "Ga", "Sb", "Sb", "Sb", "Sb", "Sb", "Ga", "Ga", "Ga", "Ga", "As", "As", "Ni", "Ni", "Ni", "Ga", "Ga", "Ni", "Ga", "Ga", "Ni", "Ni", "Ni", "As", "Ga", "Ga", "Ni", "Ni", "Ni", "Ni", "Ni", "Ni", "Ni", "Ni", "Ni", "Ni", "Ni", "Ni", "Ni", "Ni", "Ni", "Ni", "Ni", "Ni", "Ni", "Ni", "Ni", "Ni", "Ni", "Ni", "Ni", "Ni", "Ni", "Ni", "Ni", "Ni", "Ni", "Ni", "Ni", "Ni", "Ni", "Ni", "Ni", "Ni", "Ni", "Ni", "Ni", "Ni", "Ni", "Ni", "Ni", "Ni", "Ni", "Ni", "Ni", "Ni", "Ni", "Ni"], "cartesian_positions_angstrom": [[-0.609, 2.905, -15.908], [-2.873, 1.623, -15.894], [-1.914, 5.132, -15.897], [1.648, 4.206, -15.899], [-4.128, 3.886, -15.899], [-5.438, 6.116, -15.891], [-3.208, 7.416, -15.884], [-7.664, 4.83, -15.881], [2.617, 7.718, -15.887], [-4.491, 9.644, -15.87], [-2.195, 10.95, -15.875], [0.344, 6.443, -15.889], [-0.922, 8.722, -15.872], [-1.459, 6.898, -14.31], [-0.101, 4.641, -14.294], [-1.111, 1.166, -14.302], [1.167, 2.427, -14.291], [-3.955, 11.409, -14.278], [-2.703, 9.186, -14.273], [-4.977, 7.886, -14.276], [-2.372, 3.35, -14.273], [2.081, 5.994, -14.262], [-3.705, 5.649, -14.256], [0.856, 8.212, -14.264], [-5.852, 4.34, -14.239], [-0.445, 10.504, -14.232], [-1.834, 5.069, -12.674], [-0.982, 8.606, -12.683], [-7.599, 4.75, -12.67], [-4.468, 9.704, -12.686], [1.635, 4.216, -12.663], [-3.248, 7.458, -12.662], [2.646, 7.814, -12.627], [0.242, 6.404, -12.6], [-0.576, 2.84, -12.572], [-2.84, 1.687, -12.588], [-5.501, 6.154, -12.523], [-4.085, 3.971, -12.523], [-2.162, 10.891, -12.433], [2.058, 6.046, -11.129], [0.722, 8.26, -10.934], [-4.928, 8.149, -10.884], [-1.292, 1.111, -10.87], [1.121, 2.752, -10.654], [-4.45, 2.281, -10.646], [-3.784, 5.918, -10.639], [-3.579, 10.382, -10.378], [-0.664, 6.226, -10.186], [-0.1, 0.085, -8.872], [-4.181, 8.247, -8.666], [0.032, 8.401, -8.657], [0.116, 4.222, -8.592], [-4.16, 4.116, -8.631], [-6.326, 4.237, -7.375], [2.151, 4.223, -7.18], [2.103, 8.327, -7.27], [-2.045, 4.089, -7.286], [-2.08, 8.357, -7.304], [-2.103, 10.487, -5.939], [-6.264, 6.26, -5.898], [2.09, 6.3, -5.854], [-2.084, 2.039, -5.883], [-2.077, 6.241, -5.923], [-4.176, 2.088, -4.326], [-4.176, 6.264, -4.326], [-4.176, 10.439, -4.326], [0.0, 2.088, -4.326], [0.0, 6.264, -4.326], [-4.176, 4.176, -2.748], [-4.176, 8.351, -2.748], [0.0, 0.0, -2.748], [0.0, 4.176, -2.748], [0.0, 8.351, -2.748], [-6.264, 4.176, -1.374], [2.088, 4.176, -1.374], [2.088, 8.351, -1.374], [-2.088, 4.176, -1.374], [-2.088, 8.351, -1.374], [-2.088, 10.439, 0.0], [-6.264, 6.264, 0.0], [2.088, 6.264, 0.0], [-2.088, 2.088, 0.0], [-2.088, 6.264, 0.0], [-4.176, 2.088, 1.579], [-4.176, 6.264, 1.579], [-4.176, 10.439, 1.579], [0.0, 2.088, 1.579], [0.0, 6.264, 1.579], [-4.176, 4.176, 3.158], [-4.176, 8.351, 3.158], [0.0, 0.0, 3.158], [0.0, 4.176, 3.158], [0.0, 8.351, 3.158], [-6.264, 4.176, 4.531], [2.088, 4.176, 4.531], [2.088, 8.351, 4.531], [-2.088, 4.176, 4.531], [-2.088, 8.351, 4.531], [-2.049, 10.44, 5.962], [-6.201, 6.209, 5.904], [2.093, 6.256, 5.836], [-2.046, 2.09, 5.96], [-2.134, 6.31, 5.866], [-0.01, 6.338, 7.364], [-4.264, 10.255, 7.494], [-4.105, 2.132, 7.582], [-4.164, 6.298, 7.535], [0.12, 2.012, 7.619], [-0.898, 4.346, 8.806], [-5.234, 8.289, 9.108], [-3.512, 4.237, 9.166], [0.403, 8.33, 9.124], [3.777, 8.147, 9.217], [-2.247, 8.016, 9.663], [0.903, 3.214, 9.802], [1.975, 8.389, 10.905], [-1.542, 3.771, 11.008], [-2.683, 11.732, 11.065], [0.654, 5.169, 11.1], [-0.444, 7.349, 11.16], [-0.305, 1.588, 11.194], [-3.565, 2.355, 11.241], [-1.586, 9.552, 11.244], [-3.917, 8.274, 11.2], [-4.692, 4.605, 11.21], [-5.818, 6.726, 11.276], [-2.594, 5.985, 11.262], [3.184, 6.215, 11.297], [0.446, 3.265, 12.722], [-6.641, 5.129, 12.789], [1.37, 6.774, 12.789], [3.687, 8.07, 12.806], [-3.358, 10.015, 12.858], [0.162, 8.969, 12.861], [-5.707, 8.636, 12.843], [-1.848, 1.944, 12.877], [-5.305, 2.911, 12.915], [-2.118, 7.763, 12.919], [-0.87, 5.489, 12.891], [-3.05, 4.179, 12.96], [-4.307, 6.434, 12.96], [3.176, 6.281, 14.441], [-0.019, 1.47, 14.465], [0.932, 4.993, 14.473], [1.902, 8.512, 14.463], [-1.263, 3.689, 14.483], [-3.888, 8.245, 14.489], [-2.936, 11.754, 14.49], [-1.61, 9.495, 14.508], [-6.186, 6.911, 14.488], [-0.346, 7.234, 14.504], [-4.861, 4.675, 14.516], [-3.567, 2.397, 14.525], [-2.585, 5.981, 14.544], [-3.409, 9.982, 16.103], [3.656, 8.04, 16.09], [1.432, 6.75, 16.094], [0.149, 8.992, 16.113], [-5.33, 2.905, 16.108], [-6.632, 5.154, 16.107], [0.457, 3.227, 16.11], [-1.785, 1.925, 16.093], [-3.062, 4.182, 16.09], [-4.385, 6.472, 16.086], [-5.655, 8.703, 16.092], [-0.816, 5.466, 16.109], [-2.12, 7.74, 16.113], [-2.912, 11.744, 17.737], [-0.031, 1.453, 17.737], [1.912, 8.51, 17.752], [-3.553, 2.409, 17.737], [-4.842, 4.675, 17.718], [-6.13, 6.934, 17.736], [0.934, 4.988, 17.737], [-1.316, 3.703, 17.733], [-2.605, 5.96, 17.73], [-3.892, 8.225, 17.756], [3.185, 6.285, 17.755], [-0.353, 7.242, 17.735], [-1.635, 9.491, 17.748]]}}, {"contact_face": "(111)", "contact_strains_percent": [5.3, -5.2], "area_angstrom2": 104.6, "formula": "As23Ga49Ni134Sb25", "electron_barrier_eV": 0.14, "hole_barrier_eV": 0.27, "interface_energy_J_per_m2": 0.56, "rough_electron_barriers_at_the_semiconductors_upper_and_lower_faces_from_the_field_in_its_middle_eV": [0.09, 0.19], "depth_of_the_deepest_atom_whose_bonding_differs_from_the_bulks_angstrom": 4.4, "k_mesh": [4, 2, 1], "largest_force_eV_per_angstrom": 0.061, "relaxation_settled": true, "thickest_mixed_layer_angstrom": 2.6, "contact_atoms": 134, "contact_atoms_over_3.6_angstrom_from_the_semiconductors": 66, "structure_from_the_learned_potential": {"lattice_angstrom": [[4.176, 8.351, 0.0], [-8.351, 8.351, 0.0], [-0.173, -2.272, 36.205]], "species": ["Ni", "Ni", "Ni", "Ni", "Ni", "Ni", "Ni", "Ni", "Ni", "Ni", "Ni", "Ni", "Ni", "Ni", "Ni", "Ni", "Ni", "Ni", "Ni", "Ni", "Ni", "Ni", "Ni", "Ni", "Ni", "Ni", "Ga", "Ga", "Ni", "Ni", "Ni", "Ga", "Ni", "Ga", "Ni", "Ga", "Ga", "Ni", "Ni", "Ni", "Sb", "Sb", "Sb", "Sb", "Sb", "Sb", "Ga", "Ga", "Ga", "Ga", "Ga", "Ga", "As", "As", "As", "As", "As", "As", "Ga", "Ga", "Ga", "Ga", "Ga", "Ga", "Sb", "Sb", "Sb", "Sb", "Sb", "Sb", "Ga", "Ga", "Ga", "Ga", "Ga", "Ga", "As", "As", "As", "As", "As", "As", "Ga", "Ga", "Ga", "Ga", "Ga", "Ga", "Sb", "Sb", "Sb", "Sb", "Sb", "Sb", "Ga", "Ga", "Ga", "Ga", "Ga", "Ga", "As", "As", "As", "As", "As", "As", "Ga", "Ga", "Ga", "Ga", "Ga", "Ga", "Sb", "Sb", "Sb", "Sb", "Sb", "Sb", "Ni", "Ga", "Sb", "Ga", "Ga", "Ga", "Ga", "Ga", "Ni", "As", "As", "Ni", "Ga", "Ni", "Ni", "Ni", "Ni", "Ni", "Ni", "Ni", "Ni", "Ni", "Ni", "Ni", "Ni", "Ni", "Ni", "Ni", "Ni", "As", "As", "Ni", "As", "Ni", "Ni", "Ni", "Ni", "Ni", "Ni", "Ni", "Ni", "Ni", "Ni", "Ni", "Ni", "Ni", "Ni", "Ni", "Ni", "Ni", "Ni", "Ni", "Ni", "Ni", "Ni", "Ni", "Ni", "Ni", "Ni", "Ni", "Ni", "Ni", "Ni", "Ni", "Ni", "Ni", "Ni", "Ni", "Ni", "Ni", "Ni", "Ni", "Ni", "Ni", "Ni", "Ni", "Ni", "Ni", "Ni", "Ni", "Ni", "Ni", "Ni", "Ni", "Ni", "Ni", "Ni", "Ni", "Ni", "Ni", "Ni", "Ni", "Ni", "Ni", "Ni", "Ni", "Ni", "Ni", "Ni", "Ni", "Ni", "Ni", "Ni", "Ni", "Ni", "Ni", "Ni", "Ni", "Ni", "Ni", "Ni", "Ni", "Ni"], "cartesian_positions_angstrom": [[-1.157, 3.932, -14.562], [0.11, 8.901, -14.549], [-0.55, 6.402, -14.557], [2.414, 9.724, -14.548], [-4.493, 7.302, -14.515], [0.506, 2.255, -14.549], [0.757, 11.399, -14.513], [-5.542, 11.427, -14.53], [-4.249, 16.408, -14.523], [-0.922, 13.037, -14.485], [1.769, 7.199, -14.539], [-3.871, 9.752, -14.499], [-6.183, 8.952, -14.513], [-3.246, 12.23, -14.509], [-1.549, 10.583, -14.478], [-2.558, 14.74, -14.489], [-2.83, 5.638, -14.487], [-4.895, 13.926, -14.486], [1.176, 4.781, -14.486], [-2.189, 8.062, -14.421], [0.307, 7.501, -12.612], [-0.306, 5.033, -12.594], [-4.401, 5.905, -12.539], [-0.965, 2.602, -12.575], [1.0, 9.947, -12.551], [-3.933, 14.999, -12.519], [2.635, 8.266, -12.559], [-2.614, 4.273, -12.535], [-5.354, 10.08, -12.505], [-2.966, 10.816, -12.484], [-7.692, 9.26, -12.464], [1.367, 3.39, -12.475], [-4.685, 12.538, -12.492], [-1.326, 9.166, -12.429], [-0.627, 11.646, -12.412], [-2.368, 13.207, -12.42], [-5.965, 7.688, -12.423], [-3.649, 8.371, -12.445], [1.992, 5.869, -12.154], [-1.972, 6.678, -12.132], [0.015, 6.274, -10.402], [-4.174, 10.439, -10.386], [-3.687, 6.404, -10.283], [-4.668, 14.477, -10.281], [-0.482, 2.036, -10.231], [0.488, 10.491, -10.206], [0.007, 4.178, -8.68], [-4.028, 4.288, -8.676], [0.0, 8.353, -8.662], [-4.326, 16.598, -8.68], [-4.169, 8.419, -8.676], [-4.182, 12.461, -8.677], [-2.036, 12.557, -7.377], [-6.317, 8.331, -7.38], [-6.262, 12.481, -7.292], [2.034, 8.317, -7.214], [-2.027, 4.222, -7.222], [-2.089, 8.404, -7.289], [-2.073, 10.491, -5.924], [-6.264, 6.27, -5.942], [-6.279, 10.396, -5.925], [2.081, 6.218, -5.888], [2.088, 10.448, -5.886], [-2.08, 6.316, -5.888], [0.0, 10.439, -4.326], [-4.176, 6.264, -4.326], [-4.176, 10.439, -4.326], [-4.176, 14.615, -4.326], [0.0, 2.088, -4.326], [0.0, 6.264, -4.326], [-4.176, 4.176, -2.748], [-4.176, 8.351, -2.748], [-4.176, 12.527, -2.748], [0.0, 0.0, -2.748], [0.0, 4.176, -2.748], [0.0, 8.351, -2.748], [-2.088, 12.527, -1.374], [-6.264, 8.351, -1.374], [-6.264, 12.527, -1.374], [2.088, 8.351, -1.374], [-2.088, 4.176, -1.374], [-2.088, 8.351, -1.374], [-2.088, 10.439, 0.0], [-6.264, 6.264, 0.0], [-6.264, 10.439, 0.0], [2.088, 6.264, 0.0], [2.088, 10.439, 0.0], [-2.088, 6.264, 0.0], [0.0, 10.439, 1.579], [-4.176, 6.264, 1.579], [-4.176, 10.439, 1.579], [-4.176, 14.615, 1.579], [0.0, 2.088, 1.579], [0.0, 6.264, 1.579], [-4.176, 4.176, 3.158], [-4.176, 8.351, 3.158], [-4.176, 12.527, 3.158], [0.0, 0.0, 3.158], [0.0, 4.176, 3.158], [0.0, 8.351, 3.158], [-2.088, 12.527, 4.531], [-6.264, 8.351, 4.531], [-6.264, 12.527, 4.531], [2.088, 8.351, 4.531], [-2.088, 4.176, 4.531], [-2.088, 8.351, 4.531], [-1.953, 10.421, 5.863], [-6.414, 6.244, 5.927], [-6.28, 10.433, 5.87], [2.074, 6.307, 5.913], [2.188, 10.402, 5.999], [-2.13, 6.289, 5.938], [-4.11, 9.871, 7.396], [0.02, 9.85, 7.502], [-4.319, 6.889, 7.449], [-0.033, 6.862, 7.49], [-4.25, 14.756, 7.674], [0.195, 2.124, 7.674], [-6.136, 6.371, 9.25], [-4.745, 12.765, 9.407], [-2.16, 3.45, 9.578], [-7.492, 8.41, 9.536], [-2.531, 9.676, 9.746], [-5.461, 10.251, 9.713], [0.712, 4.116, 9.717], [-3.954, 5.478, 9.753], [-0.35, 10.804, 9.759], [2.253, 8.567, 9.806], [-2.093, 12.437, 9.796], [0.56, 6.509, 9.825], [-1.772, 7.048, 9.896], [-5.845, 11.828, 11.446], [2.019, 10.217, 11.52], [-2.904, 15.274, 11.55], [-6.43, 9.323, 11.612], [-3.579, 12.772, 11.59], [3.779, 8.604, 11.589], [-1.303, 4.491, 11.704], [-2.419, 8.53, 11.777], [-1.238, 13.638, 11.674], [-4.086, 10.211, 11.678], [0.223, 2.688, 11.668], [-3.65, 3.734, 11.738], [-1.799, 11.079, 11.736], [-3.047, 6.16, 11.785], [1.496, 7.704, 11.763], [1.001, 5.249, 11.814], [-0.17, 9.412, 11.894], [-4.76, 7.74, 11.909], [-0.706, 6.889, 11.934], [-5.129, 14.472, 11.874], [-1.176, 2.997, 13.657], [-5.544, 10.523, 13.651], [-4.969, 12.966, 13.659], [0.511, 1.331, 13.668], [0.729, 10.579, 13.731], [-3.245, 11.375, 13.702], [-2.657, 13.856, 13.697], [1.117, 3.774, 13.688], [2.407, 8.91, 13.716], [-2.791, 4.707, 13.764], [-0.942, 12.251, 13.747], [-4.277, 15.59, 13.722], [-6.187, 8.02, 13.742], [-3.844, 8.874, 13.784], [-4.501, 6.325, 13.786], [-1.578, 9.717, 13.803], [-0.499, 5.484, 13.812], [-2.164, 7.181, 13.851], [0.126, 8.049, 13.855], [1.766, 6.366, 13.828], [-0.307, 4.092, 15.72], [-0.919, 1.634, 15.696], [2.625, 7.503, 15.73], [1.97, 4.922, 15.706], [-1.962, 5.792, 15.781], [-2.587, 3.3, 15.736], [0.965, 9.181, 15.755], [0.327, 6.632, 15.787], [-3.643, 7.468, 15.768], [-4.261, 4.962, 15.765], [-0.711, 10.843, 15.752], [-1.338, 8.326, 15.795], [-5.306, 9.145, 15.718], [-5.964, 6.616, 15.719], [-2.405, 12.489, 15.714], [-3.007, 9.999, 15.764], [-6.979, 10.786, 15.694], [-7.605, 8.317, 15.73], [-4.102, 14.137, 15.681], [-4.697, 11.626, 15.692], [-1.758, 4.411, 17.729], [1.802, 10.265, 17.719], [1.168, 7.764, 17.722], [0.526, 5.228, 17.709], [-3.427, 6.091, 17.746], [0.135, 11.931, 17.747], [-0.498, 9.445, 17.745], [-1.13, 6.921, 17.756], [-5.115, 7.747, 17.703], [-1.55, 13.589, 17.722], [-2.169, 11.112, 17.741], [-2.803, 8.591, 17.744], [-6.76, 9.433, 17.71], [-3.237, 15.249, 17.69], [-3.86, 12.757, 17.69], [-4.469, 10.262, 17.719], [-0.09, 2.732, 17.695], [3.471, 8.596, 17.71], [-5.536, 14.42, 17.684], [-6.148, 11.916, 17.696], [-3.214, 4.719, 19.718], [0.35, 10.541, 19.728], [-0.288, 8.036, 19.711], [-0.928, 5.528, 19.711], [-4.898, 6.38, 19.706], [-1.316, 12.204, 19.74], [-1.961, 9.706, 19.721], [-2.585, 7.199, 19.75], [-6.572, 8.041, 19.678], [-2.999, 13.864, 19.69], [-3.628, 11.376, 19.711], [-4.267, 8.858, 19.695], [0.136, 1.375, 19.693], [-4.68, 15.526, 19.678], [-5.301, 13.032, 19.697], [-5.921, 10.551, 19.709], [-1.558, 3.031, 19.69], [2.017, 8.868, 19.69], [1.376, 6.348, 19.676], [0.738, 3.848, 19.672]]}, "structure_relaxed_in_r2scan": {"lattice_angstrom": [[4.176, 8.351, 0.0], [-8.351, 8.351, 0.0], [-0.058, -2.305, 36.27]], "species": ["Ni", "Ni", "Ni", "Ni", "Ni", "Ni", "Ni", "Ni", "Ni", "Ni", "Ni", "Ni", "Ni", "Ni", "Ni", "Ni", "Ni", "Ni", "Ni", "Ni", "Ni", "Ni", "Ni", "Ni", "Ni", "Ni", "Ga", "Ga", "Ni", "Ni", "Ni", "Ga", "Ni", "Ga", "Ni", "Ga", "Ga", "Ni", "Ni", "Ni", "Sb", "Sb", "Sb", "Sb", "Sb", "Sb", "Ga", "Ga", "Ga", "Ga", "Ga", "Ga", "As", "As", "As", "As", "As", "As", "Ga", "Ga", "Ga", "Ga", "Ga", "Ga", "Sb", "Sb", "Sb", "Sb", "Sb", "Sb", "Ga", "Ga", "Ga", "Ga", "Ga", "Ga", "As", "As", "As", "As", "As", "As", "Ga", "Ga", "Ga", "Ga", "Ga", "Ga", "Sb", "Sb", "Sb", "Sb", "Sb", "Sb", "Ga", "Ga", "Ga", "Ga", "Ga", "Ga", "As", "As", "As", "As", "As", "As", "Ga", "Ga", "Ga", "Ga", "Ga", "Ga", "Sb", "Sb", "Sb", "Sb", "Sb", "Sb", "Ni", "Ga", "Sb", "Ga", "Ga", "Ga", "Ga", "Ga", "Ni", "As", "As", "Ni", "Ga", "Ni", "Ni", "Ni", "Ni", "Ni", "Ni", "Ni", "Ni", "Ni", "Ni", "Ni", "Ni", "Ni", "Ni", "Ni", "Ni", "As", "As", "Ni", "As", "Ni", "Ni", "Ni", "Ni", "Ni", "Ni", "Ni", "Ni", "Ni", "Ni", "Ni", "Ni", "Ni", "Ni", "Ni", "Ni", "Ni", "Ni", "Ni", "Ni", "Ni", "Ni", "Ni", "Ni", "Ni", "Ni", "Ni", "Ni", "Ni", "Ni", "Ni", "Ni", "Ni", "Ni", "Ni", "Ni", "Ni", "Ni", "Ni", "Ni", "Ni", "Ni", "Ni", "Ni", "Ni", "Ni", "Ni", "Ni", "Ni", "Ni", "Ni", "Ni", "Ni", "Ni", "Ni", "Ni", "Ni", "Ni", "Ni", "Ni", "Ni", "Ni", "Ni", "Ni", "Ni", "Ni", "Ni", "Ni", "Ni", "Ni", "Ni", "Ni", "Ni", "Ni", "Ni", "Ni", "Ni", "Ni", "Ni", "Ni"], "cartesian_positions_angstrom": [[-1.152, 3.929, -14.567], [0.105, 8.898, -14.571], [-0.532, 6.41, -14.563], [2.411, 9.736, -14.563], [-4.474, 7.31, -14.531], [0.525, 2.256, -14.557], [0.75, 11.407, -14.534], [-5.526, 11.439, -14.541], [-4.26, 16.408, -14.546], [-0.92, 13.054, -14.514], [1.779, 7.212, -14.544], [-3.863, 9.75, -14.513], [-6.179, 8.949, -14.525], [-3.24, 12.229, -14.518], [-1.54, 10.592, -14.503], [-2.556, 14.756, -14.514], [-2.816, 5.635, -14.51], [-4.897, 13.916, -14.489], [1.172, 4.78, -14.497], [-2.189, 8.061, -14.449], [0.318, 7.504, -12.618], [-0.307, 5.031, -12.598], [-4.389, 5.903, -12.542], [-0.945, 2.574, -12.567], [0.991, 9.96, -12.562], [-3.939, 14.991, -12.524], [2.639, 8.276, -12.522], [-2.605, 4.263, -12.507], [-5.352, 10.076, -12.505], [-2.972, 10.817, -12.493], [-7.675, 9.235, -12.492], [1.364, 3.387, -12.432], [-4.68, 12.541, -12.494], [-1.317, 9.171, -12.403], [-0.625, 11.653, -12.434], [-2.36, 13.215, -12.386], [-5.954, 7.672, -12.383], [-3.633, 8.392, -12.467], [1.983, 5.86, -12.144], [-1.967, 6.682, -12.129], [0.009, 6.269, -10.392], [-4.17, 10.431, -10.386], [-3.668, 6.382, -10.271], [-4.695, 14.492, -10.264], [-0.593, 2.063, -10.166], [0.568, 10.468, -10.155], [-0.006, 4.193, -8.669], [-4.023, 4.275, -8.668], [0.004, 8.334, -8.66], [-4.331, 16.61, -8.675], [-4.182, 8.403, -8.681], [-4.169, 12.468, -8.685], [-2.032, 12.548, -7.367], [-6.323, 8.333, -7.37], [-6.258, 12.481, -7.292], [2.033, 8.307, -7.195], [-2.031, 4.224, -7.194], [-2.094, 8.397, -7.289], [-2.074, 10.485, -5.922], [-6.264, 6.266, -5.941], [-6.278, 10.395, -5.923], [2.083, 6.207, -5.885], [2.088, 10.441, -5.882], [-2.083, 6.322, -5.883], [0.0, 10.439, -4.326], [-4.176, 6.264, -4.326], [-4.176, 10.439, -4.326], [-4.176, 14.615, -4.326], [0.0, 2.088, -4.326], [0.0, 6.264, -4.326], [-4.176, 4.176, -2.748], [-4.176, 8.351, -2.748], [-4.176, 12.527, -2.748], [0.0, 0.0, -2.748], [0.0, 4.176, -2.748], [0.0, 8.351, -2.748], [-2.088, 12.527, -1.374], [-6.264, 8.351, -1.374], [-6.264, 12.527, -1.374], [2.088, 8.351, -1.374], [-2.088, 4.176, -1.374], [-2.088, 8.351, -1.374], [-2.088, 10.439, 0.0], [-6.264, 6.264, 0.0], [-6.264, 10.439, 0.0], [2.088, 6.264, 0.0], [2.088, 10.439, 0.0], [-2.088, 6.264, 0.0], [0.0, 10.439, 1.579], [-4.176, 6.264, 1.579], [-4.176, 10.439, 1.579], [-4.176, 14.615, 1.579], [0.0, 2.088, 1.579], [0.0, 6.264, 1.579], [-4.176, 4.176, 3.158], [-4.176, 8.351, 3.158], [-4.176, 12.527, 3.158], [0.0, 0.0, 3.158], [0.0, 4.176, 3.158], [0.0, 8.351, 3.158], [-2.088, 12.527, 4.531], [-6.264, 8.351, 4.531], [-6.264, 12.527, 4.531], [2.088, 8.351, 4.531], [-2.088, 4.176, 4.531], [-2.088, 8.351, 4.531], [-1.96, 10.428, 5.851], [-6.371, 6.25, 5.919], [-6.286, 10.438, 5.864], [2.093, 6.303, 5.913], [2.187, 10.41, 5.998], [-2.128, 6.292, 5.937], [-4.12, 9.914, 7.39], [0.014, 9.844, 7.481], [-4.305, 6.951, 7.447], [-0.012, 6.871, 7.458], [-4.209, 14.702, 7.66], [0.187, 2.14, 7.687], [-6.134, 6.4, 9.258], [-4.758, 12.749, 9.398], [-2.18, 3.434, 9.56], [-7.543, 8.413, 9.51], [-2.574, 9.685, 9.743], [-5.491, 10.24, 9.705], [0.723, 4.145, 9.672], [-3.976, 5.458, 9.725], [-0.395, 10.794, 9.746], [2.266, 8.56, 9.787], [-2.126, 12.449, 9.758], [0.549, 6.528, 9.798], [-1.784, 7.053, 9.857], [-5.841, 11.831, 11.456], [2.003, 10.224, 11.52], [-2.94, 15.29, 11.562], [-6.46, 9.329, 11.621], [-3.587, 12.79, 11.592], [3.765, 8.632, 11.629], [-1.345, 4.467, 11.727], [-2.437, 8.521, 11.776], [-1.264, 13.663, 11.665], [-4.118, 10.197, 11.694], [0.225, 2.717, 11.704], [-3.695, 3.733, 11.736], [-1.829, 11.078, 11.735], [-3.066, 6.156, 11.767], [1.486, 7.718, 11.767], [0.963, 5.244, 11.804], [-0.188, 9.406, 11.828], [-4.777, 7.738, 11.874], [-0.729, 6.875, 11.917], [-5.165, 14.458, 11.858], [-1.223, 2.985, 13.677], [-5.585, 10.527, 13.666], [-5.005, 12.969, 13.679], [0.475, 1.342, 13.694], [0.67, 10.581, 13.726], [-3.286, 11.38, 13.708], [-2.694, 13.866, 13.698], [1.068, 3.776, 13.714], [2.353, 8.912, 13.728], [-2.836, 4.699, 13.756], [-0.989, 12.258, 13.735], [-4.314, 15.598, 13.739], [-6.224, 8.027, 13.753], [-3.881, 8.87, 13.799], [-4.546, 6.322, 13.785], [-1.629, 9.717, 13.802], [-0.542, 5.489, 13.812], [-2.212, 7.172, 13.838], [0.071, 8.045, 13.848], [1.72, 6.368, 13.829], [-0.332, 4.09, 15.735], [-0.943, 1.634, 15.723], [2.6, 7.498, 15.744], [1.947, 4.924, 15.723], [-1.983, 5.79, 15.771], [-2.618, 3.29, 15.742], [0.931, 9.18, 15.753], [0.299, 6.636, 15.796], [-3.664, 7.461, 15.778], [-4.284, 4.956, 15.77], [-0.744, 10.842, 15.749], [-1.371, 8.325, 15.793], [-5.322, 9.146, 15.731], [-5.977, 6.624, 15.725], [-2.424, 12.493, 15.726], [-3.033, 10.001, 15.773], [-6.997, 10.787, 15.728], [-7.628, 8.321, 15.753], [-4.119, 14.135, 15.698], [-4.718, 11.629, 15.712], [-1.742, 4.399, 17.742], [1.819, 10.249, 17.751], [1.192, 7.764, 17.74], [0.548, 5.223, 17.728], [-3.404, 6.079, 17.758], [0.151, 11.92, 17.756], [-0.481, 9.436, 17.757], [-1.106, 6.917, 17.776], [-5.093, 7.734, 17.735], [-1.527, 13.584, 17.749], [-2.145, 11.109, 17.763], [-2.784, 8.583, 17.765], [-6.737, 9.419, 17.746], [-3.208, 15.241, 17.714], [-3.836, 12.752, 17.717], [-4.446, 10.259, 17.74], [-0.064, 2.725, 17.734], [3.495, 8.583, 17.741], [-5.506, 14.422, 17.721], [-6.124, 11.918, 17.733], [-3.139, 4.698, 19.743], [0.426, 10.527, 19.752], [-0.209, 8.021, 19.744], [-0.854, 5.501, 19.749], [-4.827, 6.361, 19.748], [-1.243, 12.185, 19.78], [-1.888, 9.686, 19.752], [-2.512, 7.181, 19.774], [-6.498, 8.022, 19.726], [-2.927, 13.848, 19.722], [-3.553, 11.362, 19.753], [-4.193, 8.846, 19.732], [0.212, 1.358, 19.742], [-4.607, 15.511, 19.727], [-5.225, 13.012, 19.744], [-5.849, 10.532, 19.743], [-1.477, 3.014, 19.736], [2.095, 8.85, 19.731], [1.449, 6.328, 19.713], [0.82, 3.836, 19.722]]}}], "notes_on_the_results": {"notes": ["at electron barriers under 0.19 eV the Fermi level is inside r²SCAN's own conduction band, whose electrons may hold the barrier up", "in all of its cells the two crystals have mixed, so the interface isn't abrupt: the barrier there is that of the mixed layer found, and not of the contact's own crystal and face, and the interface energy includes the heat of that reaction, as far as this thin cell and short search let it go", "the search could add or remove atoms at the chemical potentials given, as if from a reservoir, and the interface energy includes what that gained; had the two crystals been their only source, with pure elements left over or the alloy's proportions shifted, the same cells would give 0.63 J/m², or less if those elements reacted in turn", "along (001) this ordered alloy is a stack of pure planes, and the search tried only three of each face's four endings, so which parent compound's layer meets the contact, and a surplus of up to a plane, may come from that limit or from only a slight preference", "the learned potential has no spin; in r²SCAN the moments were started parallel, and some may have turned over; no other start was tried, though another order may lie lower, and the real crystal may be antiferromagnetic or nonmagnetic"]}, "run_times": ["structure search with the learned potential PET-MAD, 10 runs (145 to 233 atoms): 625 to 1,679 s each on 16 vCPUs (AMD EPYC, Intel Xeon).", "r²SCAN relaxation in our DFT code, 3 runs (180 to 231 atoms): 380 to 1,134 s each on 60 vCPUs (Intel Xeon).", "r²SCAN single point in our DFT code (227 atoms): 25,666 s on 60 vCPUs (Intel Xeon).", "r²SCAN relaxation in our DFT code (158 atoms): 781 s on 16 vCPUs (AMD EPYC).", "r²SCAN single point in our DFT code, 3 runs (158 to 231 atoms): 713 to 1,147 s each on 60 vCPUs (Intel Xeon).", "r²SCAN relaxation of the bulk contact, strained and unstrained, in our DFT code, 4 runs (1 atoms): 39 to 70 s each on 4 vCPUs (AMD EPYC, Intel Xeon)."]}